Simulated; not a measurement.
{"formula": "GaSnO2", "space_group": "R-3m", "property": "relaxed structure and formation energy", "method": {"name": "r²SCAN", "program": "dft", "known_error": "On oxides and halides in our tests, it missed measured formation enthalpies by 0.07 eV per atom and volumes by 1% on average. Its competing phases and elements may have used any of our builds. Put on one zero, their energies agreed within 0.13 meV per atom in nine of ten, but about one magnetic run in fifty ended in another state."}, "notes": ["A learned potential took the relaxation's first steps, and DFT finished it. No distortion of lower symmetry was looked for, except any that an order of spins or orbitals brings, so the crystal may be unstable against one.", "The values with spin–orbit coupling rest on a further run, with no atom moved. All the others leave it out.", "The hull is built from a list of measured and predicted phases of these elements, in the same method. Most of those were relaxed by a learned potential and then loosely by DFT, which in a few left the potential's cell as it was.", "The states at the Fermi level are averaged over about 0.1 eV.", "The formation energy is relative to α-Ga, grey Sn and O₂ molecules.", "Our list of phases has no other structure of this formula, so none was compared."], "values": {"formation_energy_eV_per_atom": -1.523, "energy_above_hull_meV_per_atom": 131, "cohesive_energy_eV_per_atom": 4.47, "band_gap_eV": 0.0, "states_at_fermi_level_per_eV_per_atom": 0.1, "unenhanced_sommerfeld_coefficient_mJ_per_K2_per_mol_of_atoms": 0.24, "density_g_per_cm3": 6.9, "volume_Å3_per_atom": 13.26, "magnetic_order": "none", "formation_energy_with_spin_orbit_eV_per_atom": -1.52, "band_gap_with_spin_orbit_eV": 0.0, "states_at_fermi_level_with_spin_orbit_per_eV_per_atom": 0.1, "dimensions_of_bonding": 3, "is_polar": false, "nearest_neighbours_Å": {"Ga–O": 2.02, "Sn–O": 2.3}, "neighbours": {"Ga": "6 O at 2.02 Å [GaO₆ octahedron, angles 82 to 98°]", "Sn": "2 O at 2.30 Å (180° apart) and 6 Sn at 3.05 Å", "O": "3 Ga at 2.02 Å and 1 Sn at 2.30 Å"}, "shortest_distances_of_other_pairs_Å": {"Ga–Ga": 3.05, "Ga–Sn": 3.74}, "lowest_mixture_of_other_formulas": [{"formula": "Ga2O3", "space_group": "C2/m", "share_of_atoms": 0.625, "formation_energy_eV_per_atom": -2.087, "structure_is_from": "the Materials Project"}, {"formula": "SnO2", "space_group": "P4_2/mnm", "share_of_atoms": 0.188, "formation_energy_eV_per_atom": -1.869, "structure_is_from": "the Materials Project"}, {"formula": "Sn", "share_of_atoms": 0.188}], "energy_above_that_mixture_meV_per_atom": 131}, "structure": {"cell": {"a": 3.046, "c": 19.797}, "sites": [["Ga", "3a", 0, 0, 0], ["Sn", "3b", 0, 0, 0.5], ["O", "6c", 0, 0, 0.3836]], "relaxed_in": "r²SCAN", "before_relaxation": {"source": "a calculated one from the Alexandria database", "space_group": "R-3m", "cell": {"a": 3.061, "c": 19.901}, "sites": [["Ga", "3a", 0, 0, 0], ["Sn", "3b", 0, 0, 0.5], ["O", "6c", 0, 0, 0.3841]]}}, "notes_on_the_results": {"notes": ["Through its 6 O, Ga shares edges with 6 Ga. That count leaves out Sn.", "No moments survive from a start with parallel spins."]}, "run_times": {"relaxation_and_ground_state": ["The learned potential PET-MAD, first guess at the structure, which DFT may not use (4 atoms): 11 s on 4 vCPUs (AMD EPYC).", "r²SCAN single point, 3 runs (4 atoms): from 4 s (432 k-points, light settings) to 6 s (256 k-points, spin-polarised) on 4 vCPUs (AMD EPYC), summing to 15 s.", "r²SCAN relaxation (4 atoms, 800 k-points, 6 steps): 9 s on 4 vCPUs (AMD EPYC).", "r²SCAN relaxation (4 atoms, 4,624 k-points, 5 steps): 9 s on 16 vCPUs (AMD EPYC).", "r²SCAN single point with band energies (4 atoms, 1,024 k-points, bands at 438 k-points): 9 s on 4 vCPUs (AMD EPYC).", "r²SCAN single point with density of states (4 atoms, 2,700 k-points): 14 s on 4 vCPUs (AMD EPYC).", "r²SCAN+SOC single point with density of states (4 atoms, 2,700 k-points): 19 s on 16 vCPUs (AMD EPYC).", "Together these used 11 vCPU-minutes."]}}